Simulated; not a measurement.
{"formula": "YSb", "space_group": "Fm-3m", "property": "Seebeck coefficient against doping and temperature", "of": {"carriers": "holes"}, "method": {"name": "Boltzmann equation at a constant relaxation time, on r²SCAN's bands with spin–orbit coupling and without rVV10", "program": "The DFT code and BoltzTraP2 26.3.1", "known_error": "In our tests on six undoped semimetals at 300 K, it had the wrong sign in four, and missed the measured coefficients by 9 to 177 μV/K. In later tests with the DFT code on ScAs and WSi₂, whose bands overlap by over 1 eV, it had the right signs, and missed their small coefficients by up to 7 μV/K. Our only test on a doped crystal whose bands overlap by over 0.1 eV in r²SCAN was Cu₃SbSe₄, which is really a semiconductor, and there it missed measured coefficients by up to 340 μV/K."}, "notes": ["Each mass is that of one parabolic band with as many holes and the same conductivity or Seebeck coefficient. Those are of the holes alone, and count the undoped crystal's own among them.", "While one sign of carrier conducts, the coefficient depends on how the relaxation time changes with energy, and not on its length. The second set of values has scattering in proportion to the density of states, which in doped crystals missed measurements by more, nearly always falling short, and sometimes had the wrong sign. Among undoped semimetals it had the measured sign in CoSi, NbP, NbAs, TaAs and ScAs, but on r²SCAN's bands not in Fe₂VAl.", "Doping only moves the Fermi level in the static crystal's bands, which is crude at 10²¹ per cm³. Phonon drag and polarons are left out, and whether the crystal can be so doped or so heated isn't calculated."], "caution": "Some of these results are doubtful; see the notes after them.", "structure": {"cell": {"a": 6.183}, "sites": [["Y", "4a", 0, 0, 0], ["Sb", "4b", 0.5, 0.5, 0.5]], "relaxed_in": "r²SCAN+rVV10", "starting_structure": "a measured one from the Crystallography Open Database"}, "values": {"net_doping_per_cm3": [1e+18, 1e+19, 1e+20, 1e+21], "seebeck_coefficient_microvolt_per_K": {"300 K": [-8, -8, -8, 5], "600 K": [-16, -15, -14, 10], "900 K": [-21, -21, -19, 14]}, "seebeck_coefficient_with_scattering_by_density_of_states_microvolt_per_K": {"300 K": [-4, -4, -5, 2], "600 K": [-7, -7, -7, 1], "900 K": [-9, -9, -9, -1]}, "conductivity_over_relaxation_time_1e18_per_ohm_m_s": {"300 K": [98, 97, 95, 88], "600 K": [99, 99, 96, 90], "900 K": [100, 100, 99, 94]}, "undoped_seebeck_coefficient_microvolt_per_K": {"300 K": -8, "600 K": -16, "900 K": -21}, "undoped_seebeck_coefficient_with_scattering_by_density_of_states_microvolt_per_K": {"300 K": -4, "600 K": -7, "900 K": -9}, "undoped_conductivity_over_relaxation_time_1e18_per_ohm_m_s": {"300 K": 98, "600 K": 99, "900 K": 100}, "undoped_carriers_of_each_sign_per_cm3": {"300 K": 4.3e+20, "600 K": 4.4e+20, "900 K": 4.7e+20}, "fermi_level_below_the_valence_band_top_eV": {"300 K": [0.78, 0.78, 0.81, 1.06], "600 K": [0.78, 0.79, 0.81, 1.06], "900 K": [0.79, 0.79, 0.81, 1.06]}, "conductivity_mass_in_electron_masses": {"300 K": [0.28, 0.28, 0.29, 0.37], "600 K": [0.28, 0.28, 0.29, 0.37], "900 K": [0.29, 0.29, 0.3, 0.38]}, "seebeck_mass_in_electron_masses": {"300 K": [0.31, 0.31, 0.33, 0.51], "600 K": [0.32, 0.33, 0.34, 0.51], "900 K": [0.34, 0.34, 0.36, 0.52]}, "highest_power_factor_over_relaxation_time_1e10_W_per_m_K2_s": {"300 K": 0.18, "600 K": 0.89, "900 K": 1.9}, "doping_at_that_power_factor_per_cm3": {"300 K": 1e+21, "600 K": 1e+21, "900 K": 1e+21}, "seebeck_coefficient_at_that_power_factor_microvolt_per_K": {"300 K": 5, "600 K": 10, "900 K": 14}, "overlap_of_these_bands_eV": 1.15}, "ground_state": {"method": "r²SCAN+rVV10", "program": "dft", "energy_above_hull_meV_per_atom": 0, "magnetic_order": "none"}, "notes_on_the_results": {"notes": ["The undoped crystal's own electrons and holes change the coefficient by 10 μV/K or more up to 10²¹ per cm³ at 300 K, up to 10²¹ at 600 K and up to 10²¹ at 900 K, and the second set's often at heavier doping and lower temperature too. Those values, of which some even have their sign reversed, hang on the overlap, and on giving electrons and holes the same relaxation time. r²SCAN can close a real gap. HSE06 gives these bands no gap.", "The bands have an overlap of 1.15 eV, against an overlap of 0.89 eV without spin–orbit coupling. A narrow gap or an overlap can change much with the method, and these results with it.", "Within 0.3 eV of their top, the valence bands have maxima at Γ (one valley, shared by 2 bands).", "BoltzTraP2 interpolated the bands from 590 k-points that symmetry leaves distinct, and misses further points in and around the overlap by about 1 meV.", "If the real crystal has a gap, even HSE06 may leave it too narrow or closed, since the structure was relaxed without one, which can move the bonds that set it.", "The undoped values hang on the overlap, and the coefficient above all on the assumption that electrons and holes have the same relaxation time.", "The highest power factor is sought among the dopings of 10¹⁷ to 10²¹ per cm³ that give the coefficient the carriers' own sign, and leave the Fermi level within 0.5 eV of the overlap. At 300, 600 and 900 K it is still rising at one of those limits. At 300, 600 and 900 K its coefficient is under 100 μV/K in size, so the carriers' own conduction of heat would leave a poor thermoelectric."]}, "run_times": {"this_property": ["r²SCAN single point, 2 runs (2 atoms): 3 s (6×6×6 k-mesh) and 5 s (15×15×15 k-mesh) on 4 vCPUs (AMD EPYC).", "r²SCAN single point with band energies (2 atoms, 9×9×9 k-mesh, bands at 132 k-points): 6 s on 4 vCPUs (AMD EPYC).", "r²SCAN+SOC single point with band energies, 4 runs (2 atoms, 1,024 k-points): from 9 s (bands at 35 k-points) to 18 s (bands at 239 k-points) on 4 vCPUs (AMD EPYC), summing to 54 s.", "BoltzTraP2, band interpolation and Boltzmann transport (2 atoms, 8 bands, 590 irreducible k-points): 50 s on 4 vCPUs (AMD EPYC).", "BoltzTraP2, band interpolation and search for valleys (2 atoms, 8 bands, 590 irreducible k-points): 44 s on 4 vCPUs (AMD EPYC).", "Together these used 11 vCPU-minutes."]}}